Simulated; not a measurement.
{"formula": "YMnCrO5", "space_group": "P2_1/c", "property": "electric field gradients and quadrupole couplings", "method": {"name": "r²SCAN+U (U = 1.7 eV on Mn and 1 eV on Cr)", "program": "dft", "known_error": "In our tests on 74 crystals, none a known magnet or with a U, 83 quadrupole couplings lay typically 10% from the measured ones, but small ones can be far off, and in four salts with nearly degenerate d orbitals Fe's Mössbauer splittings were mostly 1.6 to 3 times too large."}, "notes": ["The gradients are for atoms at rest. Vzz is the tensor's principal value of largest size. A coupling is the size of eQVzz/h, for the isotope's tabulated quadrupole moment Q (Stone, IAEA, INDC(NDS)-0833, 2021). A site's number counts its element's sites in the structure's order.", "The gradients are those of the magnetic state, whose order, uneven filling of the orbitals or slight distortion can give a site a gradient or an asymmetry that the structure's symmetry forbids. Where it makes a site's atoms differ, the largest is given. An NQR line leaves out the hyperfine field of that order, which would split it.", "The remaining notes are on the crystal's structure and ground state.", "In our tests on oxides, the gap in r²SCAN with a U missed measured ones by 0.5 eV on average, and was about as often too wide as too narrow.", "r²SCAN+U can choose the wrong magnetic order, or give one to a crystal that really has none.", "With a U, an order of the d orbitals can distort a crystal far more than it really does."], "caution": "Some of these results are doubtful; see the notes after them.", "structure": {"cell": {"a": 5.737, "b": 7.218, "c": 8.495, "beta": 90.14}, "sites": [["Y", "4e", 0.0026, 0.1356, 0.1728], ["Mn", "4e", 0.4967, 0.0913, 0.8497], ["Cr", "4e", 0.2535, 0.5054, 0.9967], ["O", "4e", 0.007, 0.1659, 0.4456], ["O", "4e", 0.241, 0.1093, 0.7081], ["O", "4e", 0.244, 0.6103, 0.7933], ["O", "4e", 0.2753, 0.5012, 0.5008], ["O", "4e", 0.4922, 0.6449, 0.0789]], "relaxed_in": "r²SCAN+U (U = 1.7 eV on Mn and 1 eV on Cr)", "starting_structure": "a calculated one from the Materials Project"}, "values": {"sites": {"Y": {"Vzz_1e21_V_per_m2": 4.68, "asymmetry": 0.34}, "Mn": {"Vzz_1e21_V_per_m2": 1.79, "asymmetry": 0.97, "Vzz_axis": "at 62° to its shortest bond (to O)", "isotope": "55Mn", "quadrupole_coupling_size_MHz": 14.3, "highest_NQR_line_MHz": 3.79}, "Cr": {"Vzz_1e21_V_per_m2": -5.6, "asymmetry": 0.82, "isotope": "53Cr", "quadrupole_coupling_size_MHz": 20.3, "highest_NQR_line_MHz": 11.2}, "O1": {"Vzz_1e21_V_per_m2": 2.71, "asymmetry": 0.23, "isotope": "17O", "quadrupole_coupling_size_MHz": 1.68, "highest_NQR_line_MHz": 0.498}, "O2": {"Vzz_1e21_V_per_m2": 4.82, "asymmetry": 0.31, "isotope": "17O", "quadrupole_coupling_size_MHz": 2.98, "highest_NQR_line_MHz": 0.878}, "O3": {"Vzz_1e21_V_per_m2": 3.92, "asymmetry": 0.13, "isotope": "17O", "quadrupole_coupling_size_MHz": 2.43, "highest_NQR_line_MHz": 0.726}, "O4": {"Vzz_1e21_V_per_m2": -3.89, "asymmetry": 0.06, "isotope": "17O", "quadrupole_coupling_size_MHz": 2.41, "highest_NQR_line_MHz": 0.722}, "O5": {"Vzz_1e21_V_per_m2": 5.18, "asymmetry": 0.6, "isotope": "17O", "quadrupole_coupling_size_MHz": 3.21, "highest_NQR_line_MHz": 0.907}}}, "ground_state": {"method": "r²SCAN+U", "program": "dft", "energy_above_hull_meV_per_atom": 32, "magnetic_order": "ferromagnetic"}, "notes_on_the_results": {"notes": ["By Löwdin's projections, Mn's d orbitals hold 5.02 electrons, and dxy + dx²−y² − (dxz + dyz)/2 − dz² is 0.00, with z along the axis of Vzz. These counts move charge from anions to cations, so they compare only between sites with like neighbours, and to about 0.03 electron. A positive imbalance makes Vzz more positive, but uneven p orbitals, which aren't counted, often outweigh it.", "Where the asymmetry is near 1, Vzz's sign and axis say little.", "The remaining notes are on the crystal's structure and ground state.", "The crystal's relaxation began in space group Pbam with 32 atoms in the primitive cell, and didn't keep that symmetry.", "The electrons with a U may settle in several states, and this is the lowest that a search found in this cell."]}, "run_times": {"this_property": ["r²SCAN+U single point with electric field gradients (32 atoms, 120 k-points, spin-polarised): 72 s on 16 vCPUs (AMD EPYC).", "r²SCAN+U single point (32 atoms, 120 k-points, spin-polarised): 77 s on 16 vCPUs (AMD EPYC).", "Together these used 40 vCPU-minutes."]}}